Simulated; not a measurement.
{"formula": "AgCu2SbS4", "space_group": "I-42m", "property": "point defect", "of": {"defect": "Ag on Cu's site"}, "method": {"name": "HSE06 supercell at one k-point, with the atoms held where r²SCAN left them after a search in PBEsol, and corrected for its size", "program": "VASP 6.6.1, with our DFT code for the band gap and the permittivities, and pydefect 0.10.1 for the correction", "known_error": "This sort of defect wasn't checked systematically, but donors' levels deeper than 0.1 eV were 0.3 eV from measured ones on average, and anion vacancies' 0.5 eV; those tests had no host whose gap r²SCAN closes."}, "notes": ["Charges from +2 to −2 were calculated, in a supercell of 48 atoms whose images lie 10.3 Å apart. There, at one mean-value k-point, away from Γ, VASP relaxed 15 defect structures with PBEsol, and then, with r²SCAN, the best at each charge that the defect held. A relaxation stops, often at its first step in the second functional, once it is predicted to gain under 4 meV more in the first or 8 meV in the second, and that gain is counted. One that runs out of steps may have up to 50 meV left. The size correction (after Kumagai and Oba) uses a static permittivity of 14.9 to 19.5 by axis, from our DFT code's perturbation theory with r²SCAN. That functional gives this crystal next to no gap, so the permittivity is a rough one, from a coarse k-mesh that avoids the points of high symmetry.", "VASP then ran HSE06 on one of the defect's structures and on the perfect cell, with the atoms held. Those are the states that were stable in r²SCAN or might become so, with any other spin that lay lowest in PBEsol but that neither of the two could hold, and the hybrid hasn't tested any other charge. The valence-band top is the perfect cell's highest level, moved by r²SCAN's step from its k-point to the true top, and the gap of 0.7 eV is HSE06's by our DFT code.", "Where Ag has a partly filled d or f shell, its levels are less sure, since its structures and spins come from semilocal functionals, and a hybrid too can misplace such a shell.", "An electron that might trap itself beside it wasn't sought. Only the nearest neighbours are listed, so longer bonds may be left out.", "The values leave out spin–orbit coupling.", "The remaining notes are on the crystal's structure and ground state.", "r²SCAN puts Cu's and Ag's filled d levels too high, so such a compound's gap is typically 0.6 to 1.1 eV too narrow, and can close."], "caution": "Some of these results are doubtful; see the notes after them.", "structure": {"cell": {"a": 5.579, "c": 10.71}, "sites": [["Ag", "2a", 0, 0, 0], ["Cu", "4d", 0, 0.5, 0.25], ["Sb", "2b", 0, 0, 0.5], ["S", "8i", 0.2402, 0.2402, 0.3603]], "relaxed_in": "r²SCAN", "starting_structure": "a calculated one from the Alexandria database"}, "values": {"host_band_gap_eV": 0.71, "stable_charges": [0], "transition_levels": []}, "ground_state": {"method": "r²SCAN", "program": "our DFT code", "energy_above_hull_meV_per_atom": 18, "magnetic_order": "none"}, "notes_on_the_results": {"notes": ["The defect is neutral at every Fermi level, with no level found in the gap. No positive state was found to be stable in the gap. No negative state was found to be stable in the gap.", "Counting from the valence-band top, the study from r²SCAN's energies, in the same gap, has no level in the gap.", "At a charge of 0, it has 4 S at 2.53 Å, where Cu had 4 S at 2.30 Å.", "In r²SCAN the crystal's bands meet or nearly do, so its step to the valence-band top is rough."]}, "run_times": {"this_property": ["Our DFT code, r²SCAN single point (8 atoms, 75 k-points): 9 s on 4 vCPUs (AMD EPYC).", "Our DFT code, HSE06 single point with band energies, 2 runs (8 atoms, 5×5×5 k-mesh): 37 s (bands at 2 k-points) and 1.8 min (bands at 3 k-points) on 16 vCPUs (AMD EPYC).", "Our DFT code, HSE06 single point (8 atoms, 5×5×5 k-mesh): 39 s on 16 vCPUs (AMD EPYC).", "Our DFT code, r²SCAN single point with band energies (8 atoms, 147 k-points, bands at 4 k-points): 6 s on 4 vCPUs (AMD EPYC 9R45).", "Our DFT code, r²SCAN DFPT permittivity and Born charges with their ground state (8 atoms, 75 k-points): 9.4 min on 4 vCPUs (Intel Xeon 6975P-C).", "Our DFT code, r²SCAN DFPT Γ-point phonons with their ground state (8 atoms, 75 k-points): 47 min on 4 vCPUs (Intel Xeon Platinum 8259CL).", "pydefect, finite-size charge corrections, 12 runs: 2 s each on 4 vCPUs, summing to 24 s.", "Its runs, timed or not, include those on the perfect crystal, and the semilocal search for the defect's structures."]}}